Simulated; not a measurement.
{"formula": "FeZn8", "space_group": "I4/mmm", "property": "magnetic ground state among collinear orders", "method": {"name": "r²SCAN", "program": "dft", "known_error": "On metals of V to Ni other than oxides and halides in our tests, it told rightly whether a magnet has a net moment or is an antiferromagnet in 82 of 96, made strong magnets' net moments 14% too large on average, and gave moments to 13 of 22 that have no magnetic order. Its competing phases and elements may have used any of our builds. Put on one zero, their energies agreed within 0.13 meV per atom in nine of ten, but about one magnetic run in fifty ended in another state."}, "notes": ["The moments are spins alone, and a site's is that within a sphere whose radius is about 0.4 of its atom's shortest bond.", "r²SCAN puts the magnetic metals Cr, Fe and Co too low in energy beside many of their compounds, so one that has been made can seem unstable, most of all where that element is among its competing phases.", "Plain r²SCAN's moments in the antiferromagnetic metals that we tested were about right where the measured ones are large, but 1 to 2 μB too high where those are about 2 μB or less. Plain r²SCAN also gives moments, small or large, to many metals that have no magnetic order."], "caution": "Some of these results are doubtful; see the notes after them.", "structure": {"cell": {"a": 8.053, "c": 3.785}, "sites": [["Fe", "2a", 0, 0, 0], ["Zn", "8h", 0.3351, 0.3351, 0], ["Zn", "8i", 0.3321, 0, 0]], "relaxed_in": "r²SCAN", "starting_structure": "a calculated one from the Alexandria database"}, "values": {"magnetic_order": "antiferromagnetic", "kind_of_order_is_decided_in_this_method": true, "net_moment_μB_per_formula_unit": 0.0, "site_moments_μB": {"Fe": [2.59, -2.59]}, "list_of_orders": [{"order": "the ground state's order (spins opposed in none of the Fe–Fe pairs at 3.78 Å and half at 5.99 Å)", "energy_meV_per_magnetic_atom": -78}, {"order": "spins opposed in all of the Fe–Fe pairs at 3.78 Å and half at 5.99 Å", "energy_meV_per_magnetic_atom": -40}, {"order": "spins opposed in none of the Fe–Fe pairs at 3.78 Å and all at 5.99 Å", "energy_meV_per_magnetic_atom": -6.8}, {"order": "parallel spins", "energy_meV_per_magnetic_atom": 0}]}, "ground_state": {"method": "r²SCAN", "program": "dft", "energy_above_hull_meV_per_atom": 39}, "notes_on_the_results": {"notes": ["By their coarse meshes of k-points, the list's energies can be several meV off.", "The crystal's relaxation began in space group C2/m with 9 atoms in the primitive cell, and ended within 0.03 Å of the higher symmetry of space group I4/mmm.", "Spins are parallel out to 3.78 Å, and opposed in half of the Fe–Fe pairs at 6.00 Å and in none at 7.57 Å. The spins form alternating (110) layers, 5.7 Å apart.", "This is the lowest state found from 11 collinear starts. The list's distances and energies, per Fe, are from rougher runs with fewer k-points, on the structure relaxed from parallel spins. With the two compared states relaxed and with the full k-points, this state lies 75 meV per Fe below parallel spins. The list leaves out the state without moments, which lies at +974.", "In its magnetic order, a distortion strains the crystal by up to 0.3%, which is averaged out in the structure that is given."]}}